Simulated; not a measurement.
{"formula": "Mg2V2O7", "space_group": "P-1", "property": "Seebeck coefficient against doping and temperature", "of": {"carriers": "electrons"}, "method": {"name": "Boltzmann equation at a constant relaxation time, on HSE06's bands with spin–orbit coupling", "program": "The DFT code and BoltzTraP2 26.3.1", "known_error": "In our only tests with gaps over 1 eV in r²SCAN, on three oxides and TiCoSb, whose gaps reach 2.2 eV, it fell short of all 14 measured coefficients, typically by a third. Our tests had bands that were fitted to HSE06's levels at fewer k-points. Our checks add no k-points between the lines that a note describes, so a value can occasionally be off by several times what they show, above all where many bands cross near an edge, as in a supercell."}, "notes": ["Each mass is that of one parabolic band with as many electrons and the same conductivity or Seebeck coefficient.", "The values without an axis are for grains of all orientations side by side. In so low a symmetry the axes are the conductivity's principal ones, which are found anew at each doping and temperature.", "While one sign of carrier conducts, the coefficient depends on how the relaxation time changes with energy, and not on its length. The second set of values has scattering in proportion to the density of states, which in doped crystals missed measurements by more, nearly always falling short, and sometimes had the wrong sign.", "Doping only moves the Fermi level in the static crystal's bands, which is crude at 10²¹ per cm³. Phonon drag and polarons are left out, and whether the crystal can be so doped or so heated isn't calculated.", "The remaining notes are on the crystal's structure and ground state.", "A real form can lie above another if it is made at high pressure or temperature. DFT can also misrank two forms, as r²SCAN puts rutile above anatase, and hcp Co above bcc.", "In our tests on thirteen oxides of pentavalent V, the gap in r²SCAN was from 13% narrower than the measured one to 30% wider, and more often wider."], "caution": "Some of these results are doubtful; see the notes after them.", "values": {"net_doping_per_cm3": [1e+18, 1e+19, 1e+20, 1e+21], "seebeck_coefficient_microvolt_per_K": {"300 K": [-734, -535, -337, -141], "600 K": [-797, -599, -400, -204], "900 K": [-831, -633, -435, -236]}, "seebeck_coefficient_with_scattering_by_density_of_states_microvolt_per_K": {"300 K": [-705, -507, -309, -112], "600 K": [-770, -572, -373, -176], "900 K": [-808, -609, -411, -213]}, "seebeck_coefficient_by_axis_microvolt_per_K": {"best conducting": {"300 K": [-729, -530, -332, -137], "600 K": [-793, -594, -396, -200], "900 K": [-831, -632, -434, -237]}, "second": {"300 K": [-736, -538, -340, -150], "600 K": [-808, -610, -412, -214], "900 K": [-837, -639, -440, -241]}, "third": {"300 K": [-741, -543, -343, -139], "600 K": [-792, -593, -395, -197], "900 K": [-824, -626, -427, -228]}}, "conductivity_over_relaxation_time_1e18_per_ohm_m_s": {"300 K": [0.0027, 0.027, 0.26, 2.3], "600 K": [0.0016, 0.016, 0.16, 1.4], "900 K": [0.0011, 0.011, 0.11, 1.0]}, "conductivity_over_relaxation_time_by_axis_1e18_per_ohm_m_s": {"best conducting": {"300 K": [0.004, 0.04, 0.39, 3.3], "600 K": [0.0023, 0.023, 0.23, 2.0], "900 K": [0.0016, 0.016, 0.16, 1.4]}, "second": {"300 K": [0.0022, 0.022, 0.22, 2.0], "600 K": [0.0014, 0.014, 0.14, 1.3], "900 K": [0.001, 0.01, 0.1, 0.96]}, "third": {"300 K": [0.0018, 0.018, 0.18, 1.5], "600 K": [0.0011, 0.011, 0.1, 0.93], "900 K": [0.00071, 0.0071, 0.07, 0.65]}}, "fermi_level_above_the_conduction_band_bottom_eV": {"300 K": [-0.17, -0.11, -0.05, 0.02], "600 K": [-0.4, -0.28, -0.16, -0.03], "900 K": [-0.64, -0.46, -0.28, -0.1]}, "conductivity_mass_in_electron_masses": {"300 K": [11, 11, 11, 12], "600 K": [18, 18, 18, 20], "900 K": [26, 26, 26, 28]}, "seebeck_mass_in_electron_masses": {"300 K": [6.4, 6.4, 6.3, 5.6], "600 K": [5.2, 5.2, 5.2, 5.0], "900 K": [4.6, 4.6, 4.5, 4.4]}, "highest_power_factor_over_relaxation_time_1e10_W_per_m_K2_s": {"300 K": 4.9, "600 K": 5.9, "900 K": 5.7}, "doping_at_that_power_factor_per_cm3": {"300 K": 6e+20, "600 K": 1e+21, "900 K": 1e+21}, "seebeck_coefficient_at_that_power_factor_microvolt_per_K": {"300 K": -189, "600 K": -204, "900 K": -236}, "gap_of_these_bands_eV": 4.31}, "structure": {"cell": {"a": 4.93, "b": 5.407, "c": 10.593, "alpha": 101.01, "beta": 102.38, "gamma": 98.56}, "sites": [["Mg", "2i", 0.012, 0.2896, 0.084], ["Mg", "2i", 0.0738, 0.2869, 0.5832], ["V", "2i", 0.3575, 0.2905, 0.8634], ["V", "2i", 0.4621, 0.1524, 0.3598], ["O", "2i", 0.1325, 0.4599, 0.7863], ["O", "2i", 0.1925, 0.0784, 0.933], ["O", "2i", 0.2095, 0.0543, 0.4379], ["O", "2i", 0.2642, 0.6147, 0.5402], ["O", "2i", 0.2929, 0.5813, 0.0449], ["O", "2i", 0.317, 0.2636, 0.2345], ["O", "2i", 0.3981, 0.1193, 0.7096]], "relaxed_in": "r²SCAN", "starting_structure": "a measured one from the Crystallography Open Database"}, "ground_state": {"method": "r²SCAN", "program": "dft", "energy_above_hull_meV_per_atom": 9, "magnetic_order": "none"}, "notes_on_the_results": {"notes": ["The electrons are so heavy that they may hop rather than move in bands, which the calculation assumes.", "HSE06's levels were calculated at every k-point. A rough fit to them, from r²SCAN's bands, served only to choose the first of those k-points.", "The bands have a gap of 4.31 eV, against a gap of 3.12 eV in r²SCAN with spin–orbit coupling.", "Within 0.3 eV of their bottom, the conduction bands have minima at the zone-boundary point k = (0, 0, 0.5) (one valley) and at a point near k = (0.15, 0.06, −0.31) (2 valleys, 0.21 eV higher). Here k is in the reciprocal axes of the conventional cell. Valleys with a barrier of under 15 meV between them count as one. Where two bands cross, the interpolation can make the crossing look like a valley.", "The sums count the calculated bands' states within 1.2 eV of the band edges, with BoltzTraP2's limit on the Fermi function's argument (fd._FD_XMAX) set to 60. For the second set, our script finds the mean squared velocity at each energy in bins of 0.005 meV, on up to eight randomly shifted k-meshes.", "BoltzTraP2 interpolated the bands from 374 k-points that symmetry leaves distinct, and misses further points near the edges by about 1 meV. The crystal's lattice planes lie up to 10.1 Å apart, so each k-point near a band edge was put on a line of 12 across the zone, at right angles to those planes. As a check, the sums were repeated with lines of half as many, and with a Fourier series that is smoother from one line to the next, each time with other random shifts. That changes the given tables of Seebeck coefficients and conductivities by 2% or less, with a coefficient's size taken as at least 86 μV/K and at most 500.", "The highest power factor is sought among the dopings of 10¹⁷ to 10²¹ per cm³ that give the coefficient the carriers' own sign, and leave the Fermi level within 0.5 eV of the gap. At 600 and 900 K it is still rising at one of those limits.", "The remaining notes are on the crystal's structure and ground state.", "The crystal lies 9 meV per atom above another structure of this formula, a measured one (COD 9009746) in space group P2_1/c."]}, "run_times": {"this_property": ["r²SCAN+SOC single point with band energies, 5 runs (22 atoms, 40 k-points): from 15 s (bands at 10 k-points) to 24 s (bands at 42 k-points) on 16 vCPUs (AMD EPYC), summing to 99 s.", "Gaussian-process model of a hybrid's correction to the bands, 4 runs: 1 to 3 s each on 4 vCPUs (AMD EPYC), summing to 9 s.", "HSE06+SOC single point with band energies, 12 runs (22 atoms, 18 k-points, light settings): from 71 s (bands at 9 k-points) to 14 min (bands at 57 k-points) on 32 vCPUs, summing to 85 min.", "BoltzTraP2, band interpolation and Boltzmann transport, 3 runs (22 atoms, 20 bands): from 36 s (188 irreducible k-points) to 40 s (374 irreducible k-points) on 4 vCPUs (AMD EPYC), summing to 1.9 min.", "BoltzTraP2, band interpolation and search for valleys (22 atoms, 20 bands, 92 irreducible k-points): 4 s on 4 vCPUs (AMD EPYC).", "Together these used 46 vCPU-hours."]}}